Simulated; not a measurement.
{"material": "Zr₅Si₃ on InP(001)", "family": "semiconductors under one contact", "design": {"semiconductor": "InP", "face": "(001)", "contact": "Zr5Si3"}, "name": "Zr₅Si₃ on InP(001)", "semiconductor": "InP", "semiconductor_face": "(001)", "contact": "Zr5Si3", "contact_structure": "Mn₅Si₃ type", "contact_space_group": "P6_3/mcm", "spin": "none, so any magnetic order is left out", "terminating_element": null, "segregated_element": null, "method": "Periodic cells of alternating semiconductor and contact, each with two interfaces and its own orientation of the contact, which takes the strain. The learned potential PET-MAD chose each cell's endings and arrangement. Our DFT code then relaxed all but the semiconductor's middle in r²SCAN (PAW, 480 eV). A barrier joins r²SCAN's Fermi level to the bulk's HSE06 band edges through the electrostatic potential in that middle, with spin–orbit coupling in the valence edge. It and the interface energy are means of the cell's two interfaces. The interface energy is against the bulk semiconductor and the strained contact, whose strain energy is the learned potential's, at the chemical potentials given, which are in the middle of any range that is left free, and against the pure element for any added atoms. That with no reservoir has each cell at the potentials that favour it least, of those that the two crystals allow. A relaxation has settled once its forces are under 0.12 eV/Å and the next step promises under 0.03 eV, or once they are under 0.35 eV/Å and two steps have gained under 0.03 eV.", "check_against_measurements": {"summary": "The calculated electron barriers were compared with 84 published values, for cleanly laid metals and a few silicides on 16 semiconductors, and their difference between two semiconductors under one contact was 0.42 eV off (root mean square), or 0.38 eV without two partly finished cases. Diamond, SiC, GaN and ZnO were then set aside, as their barriers had been 0.6 to 1.2 eV off in separate checks of changing the contact, and on the other eleven it was 0.30 eV off, against 0.58 eV for predicting none, with barriers that were 0.16 eV too low on average, and nearly 0.4 eV on ZnS, ZnTe and CdTe. The difference between two contacts on one III–V crystal was worse than predicting none, and so was that between two nitrides or other such compounds on Si or Ge. On Ge, counting a later comparison, six of the seven contacts that were calculated under 0.35 eV measure 0.49 to 0.60. The ordered alloys, InAs, GaSb, AlSb, AlP, BP, BAs, BeTe, CdSe, the polar faces of CdS, compound contacts on any of these but Si and Ge, hole barriers, interface energies and the effect of changing the face are unchecked.", "properties": {"electron barrier": {"bar": "missed, with an error in a change of 0.42 eV, against a bar of 0.40 and 1.50 for predicting no change, once two partly finished cases are counted", "least_change_taken_as_resolved": "0.45 eV"}}, "failed": {"a barrier's change between two contacts on one III–V crystal": "an error in a change of 0.22 eV, against a bar of 0.40 and 0.17 for predicting no change", "a barrier's change between two nitrides or other such compounds on Si or Ge": "an error in a change of 0.36 eV, against a bar of 0.40 and 0.26 for predicting no change"}}, "notes": ["every interface is clean and at 0 K; the search lets the outer 3 to 4 Å of each crystal mix, which for a reactive metal can take up most or all of the contact, as that may be only 11 Å thick", "the search is short and can miss the lowest arrangement, and the barriers have no image lowering or band bending", "the k-mesh is shifted to leave out the zone's centre, so states at a band's very edge aren't sampled; a negative barrier means that the Fermi level lies in the band, and its size is rough", "VASP supplied the band edges' small steps from the k-mesh to the true extrema, and the spin–orbit shift"], "caution": "Some of these results are doubtful; see the notes after them.", "electron_barrier_eV": 0.33, "hole_barrier_eV": 1.0, "hse06_band_gap_eV": 1.34, "interface_energy_J_per_m2": -0.38, "interface_energy_with_no_reservoir_J_per_m2": 0.4, "values_are": "means over the cells", "cells_without_a_result": 0, "barrier_standard_error_eV": 0.1, "barrier_standard_error_is": "from the 0.14 eV by which such a contact's cells usually scatter", "chemical_potentials_against_the_elements_eV": {"In": -0.38, "P": -0.38, "Zr": -0.7, "Si": -1.17}, "cells": [{"contact_face": "(10-11)", "contact_strains_percent": [4.4, -6.1], "area_angstrom2": 69.7, "formula": "In31P37Si15Zr31", "electron_barrier_eV": 0.31, "hole_barrier_eV": 1.02, "interface_energy_J_per_m2": -0.38, "k_mesh": [4, 4, 1], "largest_force_eV_per_angstrom": 0.105, "relaxation_settled": true, "thickest_mixed_layer_angstrom": 0.9, "contact_atoms": 46, "contact_atoms_over_3.6_angstrom_from_the_semiconductors": 22, "structure_from_the_learned_potential": {"lattice_angstrom": [[-8.349, 0.0, 0.0], [-4.174, -8.349, 0.0], [3.94, 0.888, 37.125]], "species": ["Zr", "Zr", "Si", "Zr", "Si", "Zr", "Si", "Zr", "Zr", "Zr", "P", "P", "P", "P", "Zr", "Zr", "In", "In", "In", "P", "P", "P", "P", "In", "In", "In", "In", "P", "P", "P", "P", "In", "In", "In", "In", "P", "P", "P", "P", "In", "In", "In", "In", "P", "P", "P", "P", "In", "In", "In", "In", "P", "P", "P", "P", "In", "In", "In", "In", "P", "P", "P", "P", "In", "In", "In", "In", "P", "P", "P", "P", "In", "In", "In", "In", "P", "P", "P", "Zr", "Zr", "P", "P", "Zr", "Zr", "Zr", "Si", "Zr", "Si", "Zr", "Si", "Zr", "Zr", "Si", "Zr", "Si", "Zr", "Zr", "Si", "Zr", "Zr", "Si", "Zr", "Zr", "Si", "Zr", "Si", "Zr", "Zr", "Si", "Zr", "Si", "Zr", "Zr", "Si"], "cartesian_positions_angstrom": [[-1.733, -1.376, -14.998], [-8.021, -5.52, -14.967], [-7.435, -0.634, -14.521], [-4.932, -6.868, -14.221], [-5.762, -4.23, -13.928], [-2.87, -4.374, -13.774], [-7.394, -7.811, -13.389], [-4.751, -1.837, -13.079], [-8.013, -2.976, -12.993], [-10.209, -7.273, -12.892], [-2.162, -2.254, -12.518], [-8.991, -5.155, -12.386], [-4.035, -6.0, -11.855], [-6.869, -1.098, -11.769], [-0.921, -0.159, -11.72], [-6.599, -5.738, -11.512], [-10.383, -6.264, -10.086], [-2.914, -2.074, -10.019], [-5.707, -2.152, -9.799], [-6.228, -8.1, -9.201], [-6.332, -4.451, -9.018], [-2.134, -4.146, -8.757], [-6.219, 0.023, -8.573], [-0.129, -0.002, -7.424], [-4.034, 0.068, -7.328], [-8.303, -4.153, -7.418], [-4.292, -4.29, -7.379], [-4.202, -6.32, -5.882], [-8.318, -6.206, -5.886], [-8.362, -2.08, -5.934], [-4.161, -2.115, -5.956], [-6.262, -2.087, -4.428], [-2.087, -2.087, -4.428], [-6.262, -6.262, -4.428], [-10.436, -6.262, -4.428], [-10.436, -8.349, -2.952], [-6.262, -8.349, -2.952], [-6.262, -4.174, -2.952], [-2.087, -4.174, -2.952], [-4.174, -4.174, -1.476], [-8.349, -4.174, -1.476], [0.0, 0.0, -1.476], [-4.174, 0.0, -1.476], [-4.174, -2.087, 0.0], [-8.349, -2.087, 0.0], [-4.174, -6.262, 0.0], [-8.349, -6.262, 0.0], [-10.436, -6.262, 1.476], [-6.262, -6.262, 1.476], [-6.262, -2.087, 1.476], [-2.087, -2.087, 1.476], [-2.087, -4.174, 2.952], [-6.262, -4.174, 2.952], [-10.436, -8.349, 2.952], [-6.262, -8.349, 2.952], [-4.174, 0.0, 4.428], [0.0, 0.0, 4.428], [-4.174, -4.174, 4.428], [-8.349, -4.174, 4.428], [-8.356, -6.249, 5.9], [-4.168, -6.247, 5.884], [-4.197, -2.099, 5.932], [-8.334, -2.108, 5.933], [-2.096, -2.145, 7.382], [-6.267, -2.117, 7.449], [-10.448, -6.263, 7.357], [-6.255, -6.189, 7.337], [-1.964, 0.01, 8.711], [-6.236, -0.015, 8.895], [-2.212, -4.213, 8.928], [-6.308, -4.153, 9.02], [-8.206, -7.67, 9.986], [-8.511, -4.917, 10.228], [-4.177, -7.783, 10.262], [-4.225, -4.92, 10.378], [-8.038, -1.397, 11.99], [-7.042, -8.347, 12.261], [-4.209, -3.344, 12.477], [-6.847, -3.66, 12.483], [-5.286, -0.895, 12.597], [-9.294, -4.361, 13.115], [-10.677, -7.121, 13.206], [-1.993, -2.157, 13.396], [-8.174, -6.499, 13.559], [-4.894, -7.639, 13.654], [-7.555, -1.605, 14.299], [-3.116, -5.079, 14.435], [-5.977, -5.288, 14.669], [-5.112, -2.628, 14.917], [-3.483, -0.475, 15.114], [-8.257, -3.961, 15.642], [-10.26, -8.027, 15.686], [-2.595, -3.172, 16.282], [-0.943, -0.934, 16.259], [-4.176, -6.768, 16.596], [-7.071, -6.829, 16.736], [-5.106, -4.262, 17.119], [-6.784, -2.07, 17.165], [-4.106, -1.328, 17.824], [-10.33, -5.586, 17.802], [-7.639, -4.84, 18.43], [-9.287, -2.627, 18.524], [-7.357, -0.112, 18.898], [-1.894, -0.115, 18.902], [-5.118, -5.946, 19.265], [-3.461, -3.733, 19.361], [-6.15, -2.977, 19.999], [-8.295, -7.248, 19.95], [-10.952, -6.485, 20.591], [-9.283, -4.309, 20.69], [-8.355, -1.798, 21.19], [-2.886, -1.761, 21.055], [-5.086, -7.618, 21.526], [-6.789, -5.407, 21.52]]}, "structure_relaxed_in_r2scan": {"lattice_angstrom": [[-8.349, 0.0, 0.0], [-4.174, -8.349, 0.0], [3.946, 0.832, 37.139]], "species": ["Zr", "Zr", "Si", "Zr", "Si", "Zr", "Si", "Zr", "Zr", "Zr", "P", "P", "P", "P", "Zr", "Zr", "In", "In", "In", "P", "P", "P", "P", "In", "In", "In", "In", "P", "P", "P", "P", "In", "In", "In", "In", "P", "P", "P", "P", "In", "In", "In", "In", "P", "P", "P", "P", "In", "In", "In", "In", "P", "P", "P", "P", "In", "In", "In", "In", "P", "P", "P", "P", "In", "In", "In", "In", "P", "P", "P", "P", "In", "In", "In", "In", "P", "P", "P", "Zr", "Zr", "P", "P", "Zr", "Zr", "Zr", "Si", "Zr", "Si", "Zr", "Si", "Zr", "Zr", "Si", "Zr", "Si", "Zr", "Zr", "Si", "Zr", "Zr", "Si", "Zr", "Zr", "Si", "Zr", "Si", "Zr", "Zr", "Si", "Zr", "Si", "Zr", "Zr", "Si"], "cartesian_positions_angstrom": [[-1.749, -1.311, -15.006], [-8.048, -5.476, -14.992], [-7.449, -0.591, -14.545], [-4.974, -6.826, -14.248], [-5.795, -4.183, -14.004], [-2.917, -4.338, -13.779], [-7.432, -7.777, -13.373], [-4.78, -1.812, -13.108], [-8.024, -2.943, -13.056], [-10.242, -7.243, -12.895], [-2.17, -2.196, -12.544], [-9.017, -5.104, -12.456], [-4.052, -5.98, -11.892], [-6.899, -1.075, -11.774], [-0.936, -0.092, -11.67], [-6.584, -5.591, -11.65], [-10.321, -6.338, -10.1], [-2.917, -2.158, -10.044], [-5.732, -2.131, -9.805], [-6.204, -8.213, -9.145], [-6.336, -4.449, -9.035], [-2.135, -4.21, -8.767], [-6.194, 0.01, -8.515], [-0.107, -0.039, -7.397], [-3.993, 0.054, -7.312], [-8.305, -4.161, -7.432], [-4.296, -4.311, -7.398], [-4.199, -6.327, -5.872], [-8.319, -6.21, -5.876], [-8.358, -2.111, -5.907], [-4.159, -2.136, -5.944], [-6.262, -2.087, -4.428], [-2.087, -2.087, -4.428], [-6.262, -6.262, -4.428], [-10.436, -6.262, -4.428], [-10.436, -8.349, -2.952], [-6.262, -8.349, -2.952], [-6.262, -4.174, -2.952], [-2.087, -4.174, -2.952], [-4.174, -4.174, -1.476], [-8.349, -4.174, -1.476], [0.0, 0.0, -1.476], [-4.174, 0.0, -1.476], [-4.174, -2.087, 0.0], [-8.349, -2.087, 0.0], [-4.174, -6.262, 0.0], [-8.349, -6.262, 0.0], [-10.436, -6.262, 1.476], [-6.262, -6.262, 1.476], [-6.262, -2.087, 1.476], [-2.087, -2.087, 1.476], [-2.087, -4.174, 2.952], [-6.262, -4.174, 2.952], [-10.436, -8.349, 2.952], [-6.262, -8.349, 2.952], [-4.174, 0.0, 4.428], [0.0, 0.0, 4.428], [-4.174, -4.174, 4.428], [-8.349, -4.174, 4.428], [-8.341, -6.249, 5.9], [-4.154, -6.245, 5.881], [-4.194, -2.094, 5.919], [-8.323, -2.102, 5.928], [-2.09, -2.124, 7.373], [-6.25, -2.106, 7.467], [-10.43, -6.263, 7.372], [-6.236, -6.176, 7.35], [-1.938, 0.028, 8.704], [-6.196, -0.002, 8.909], [-2.22, -4.194, 8.901], [-6.322, -4.144, 9.026], [-8.159, -7.646, 10.018], [-8.538, -4.886, 10.234], [-4.14, -7.766, 10.271], [-4.225, -4.928, 10.37], [-8.084, -1.401, 11.975], [-7.058, -8.314, 12.29], [-4.222, -3.34, 12.448], [-6.864, -3.664, 12.449], [-5.258, -0.903, 12.592], [-9.29, -4.371, 13.14], [-10.702, -7.142, 13.217], [-2.033, -2.167, 13.38], [-8.201, -6.511, 13.666], [-4.938, -7.65, 13.746], [-7.58, -1.608, 14.287], [-3.143, -5.099, 14.428], [-5.992, -5.279, 14.686], [-5.163, -2.651, 14.873], [-3.492, -0.503, 15.098], [-8.276, -3.965, 15.646], [-10.263, -8.052, 15.678], [-2.619, -3.144, 16.235], [-0.944, -0.954, 16.257], [-4.165, -6.763, 16.591], [-7.05, -6.847, 16.736], [-5.091, -4.256, 17.123], [-6.793, -2.088, 17.174], [-4.135, -1.322, 17.826], [-10.303, -5.614, 17.794], [-7.637, -4.837, 18.409], [-9.307, -2.648, 18.5], [-7.372, -0.13, 18.906], [-1.899, -0.124, 18.902], [-5.128, -5.949, 19.272], [-3.464, -3.754, 19.366], [-6.129, -2.98, 20.012], [-8.321, -7.26, 19.939], [-10.964, -6.496, 20.576], [-9.271, -4.335, 20.662], [-8.348, -1.824, 21.197], [-2.885, -1.759, 21.034], [-5.096, -7.625, 21.548], [-6.797, -5.436, 21.537]]}}, {"contact_face": "(11-21)", "contact_strains_percent": [-3.8, -4.7], "area_angstrom2": 87.1, "formula": "In40P47Si24Zr49", "electron_barrier_eV": 0.36, "hole_barrier_eV": 0.98, "interface_energy_J_per_m2": -0.38, "rough_electron_barriers_at_the_semiconductors_upper_and_lower_faces_from_the_field_in_its_middle_eV": [0.47, 0.25], "k_mesh": [4, 4, 1], "largest_force_eV_per_angstrom": 0.063, "relaxation_settled": true, "thickest_mixed_layer_angstrom": 1.7, "contact_atoms": 73, "contact_atoms_over_3.6_angstrom_from_the_semiconductors": 40, "structure_from_the_learned_potential": {"lattice_angstrom": [[4.174, 8.349, 0.0], [-8.349, 4.174, 0.0], [2.185, 1.769, 40.54]], "species": ["Zr", "Si", "Si", "Zr", "Si", "Zr", "Si", "Si", "Si", "Zr", "Zr", "Zr", "Zr", "Zr", "Zr", "Zr", "P", "Zr", "P", "P", "P", "P", "P", "In", "In", "In", "In", "In", "P", "P", "P", "P", "P", "In", "In", "In", "In", "In", "P", "P", "P", "P", "P", "In", "In", "In", "In", "In", "P", "P", "P", "P", "P", "In", "In", "In", "In", "In", "P", "P", "P", "P", "P", "In", "In", "In", "In", "In", "P", "P", "P", "P", "P", "In", "In", "In", "In", "In", "P", "P", "P", "P", "P", "In", "In", "In", "In", "In", "P", "P", "P", "P", "P", "In", "In", "In", "In", "In", "P", "Zr", "P", "P", "P", "P", "Zr", "Zr", "Zr", "Zr", "Zr", "P", "Zr", "Zr", "Zr", "Si", "Si", "Si", "Zr", "Zr", "Si", "Si", "Si", "Zr", "Zr", "Zr", "Zr", "Zr", "Zr", "Zr", "Zr", "Si", "Si", "Si", "Zr", "Zr", "Si", "Si", "Si", "Zr", "Zr", "Zr", "Zr", "Zr", "Zr", "Zr", "Zr", "Si", "Si", "Si", "Zr", "Zr", "Si", "Si", "Si", "Zr", "Zr", "Zr", "Zr", "Zr", "Zr", "Zr"], "cartesian_positions_angstrom": [[-2.961, 8.622, -15.844], [-0.477, 9.595, -15.451], [-5.527, 7.936, -15.46], [-3.588, 3.688, -15.128], [-2.081, 5.96, -15.094], [0.509, 5.091, -15.104], [-1.006, 2.854, -14.932], [1.587, 7.677, -14.779], [-5.992, 5.073, -14.731], [-0.122, 0.165, -14.27], [-5.235, 9.82, -13.459], [-1.798, 10.831, -13.322], [-0.737, 7.508, -13.303], [-4.077, 6.374, -13.251], [1.165, 2.884, -13.234], [-2.702, 1.584, -13.215], [-3.037, 8.65, -13.067], [-1.587, 4.472, -12.628], [-3.998, 3.826, -12.486], [0.774, 5.368, -12.357], [-0.326, 1.23, -11.819], [-3.968, 11.553, -11.797], [-0.275, 9.262, -11.431], [-5.778, 6.277, -10.572], [-2.526, 6.607, -10.578], [2.306, 6.227, -10.337], [-2.294, 1.905, -10.165], [-2.054, 10.569, -10.108], [-2.054, 4.233, -9.12], [-6.222, 8.28, -8.928], [-6.168, 4.372, -8.828], [-2.257, 8.387, -8.764], [2.067, 8.202, -8.734], [-0.095, 8.292, -7.349], [-4.064, 4.191, -7.42], [-4.288, 8.356, -7.272], [0.059, 0.039, -7.361], [-0.019, 4.172, -7.519], [-4.162, 2.086, -5.944], [-4.163, 6.233, -5.886], [-4.169, 10.475, -5.884], [-0.005, 2.14, -5.936], [-0.019, 6.194, -5.924], [2.087, 6.262, -4.428], [-2.087, 2.087, -4.428], [-2.087, 6.262, -4.428], [-2.087, 10.436, -4.428], [-6.262, 6.262, -4.428], [2.087, 8.349, -2.952], [-2.087, 4.174, -2.952], [-2.087, 8.349, -2.952], [-6.262, 4.174, -2.952], [2.087, 4.174, -2.952], [-4.174, 8.349, -1.476], [0.0, 0.0, -1.476], [0.0, 4.174, -1.476], [0.0, 8.349, -1.476], [-4.174, 4.174, -1.476], [-4.174, 10.436, 0.0], [0.0, 2.087, 0.0], [0.0, 6.262, 0.0], [-4.174, 2.087, 0.0], [-4.174, 6.262, 0.0], [-2.087, 6.262, 1.476], [-2.087, 10.436, 1.476], [-6.262, 6.262, 1.476], [2.087, 6.262, 1.476], [-2.087, 2.087, 1.476], [-2.087, 8.349, 2.952], [-6.262, 4.174, 2.952], [2.087, 4.174, 2.952], [2.087, 8.349, 2.952], [-2.087, 4.174, 2.952], [0.0, 4.174, 4.428], [0.0, 8.349, 4.428], [-4.174, 4.174, 4.428], [-4.174, 8.349, 4.428], [0.0, 0.0, 4.428], [-0.115, 6.273, 5.879], [-4.089, 2.092, 5.902], [-4.098, 6.267, 5.929], [-4.12, 10.429, 5.947], [-0.086, 2.073, 5.893], [-6.281, 6.177, 7.205], [2.004, 6.297, 7.234], [-2.097, 2.089, 7.532], [-2.073, 6.277, 7.563], [-1.947, 10.461, 7.394], [1.72, 4.098, 8.567], [-6.175, 4.239, 8.824], [2.014, 8.232, 8.873], [-1.944, 8.487, 9.034], [-2.036, 4.177, 9.077], [-4.517, 8.654, 9.698], [-4.124, 11.988, 10.17], [-4.178, 4.595, 10.429], [0.115, 7.695, 10.605], [0.08, 4.16, 10.628], [-0.629, 1.462, 11.705], [-2.781, 9.585, 11.711], [-3.862, 7.061, 11.763], [-5.173, 2.928, 12.288], [3.156, 6.487, 12.738], [-1.643, 4.987, 12.901], [0.668, 5.988, 13.056], [1.881, 8.918, 13.446], [-7.464, 3.878, 13.578], [-4.04, 4.865, 13.654], [-2.03, 7.484, 13.614], [-6.266, 6.0, 13.545], [-0.125, 2.981, 13.716], [-5.206, 8.196, 13.739], [-0.762, 10.26, 14.688], [-3.247, 9.571, 15.008], [-2.483, 2.801, 15.118], [0.154, 7.66, 15.246], [2.726, 6.804, 15.454], [-1.422, 5.406, 15.527], [1.168, 4.552, 15.539], [-0.445, 0.905, 15.764], [-3.737, 6.709, 15.84], [-6.297, 6.019, 16.271], [-1.751, 8.214, 17.124], [1.302, 9.206, 17.169], [-4.916, 8.849, 17.102], [-0.711, 3.288, 17.136], [-3.862, 3.951, 17.126], [-2.812, 11.275, 17.083], [0.654, 6.104, 17.853], [-1.858, 5.495, 18.329], [3.027, 7.112, 18.316], [1.549, 3.422, 18.664], [-4.199, 6.783, 18.751], [-0.052, 1.202, 18.747], [-5.798, 4.561, 18.87], [-3.124, 9.236, 19.264], [-2.378, 2.515, 19.291], [-0.745, 10.291, 19.725], [-0.372, 4.077, 20.441], [-5.656, 9.266, 20.443], [-3.509, 4.737, 20.453], [-3.552, 11.681, 20.449], [1.667, 8.166, 20.466], [-1.401, 7.156, 20.462], [-6.312, 6.126, 21.175], [-0.509, 1.38, 21.622], [-3.929, 7.185, 21.636], [-5.438, 3.502, 22.024], [-2.831, 2.694, 22.157], [-2.859, 9.636, 22.145], [-0.261, 8.84, 22.223], [-1.73, 5.141, 22.581], [3.146, 6.75, 22.595], [0.642, 6.151, 23.077], [-7.38, 4.113, 23.757], [-4.245, 5.14, 23.782], [1.972, 8.951, 23.78], [-2.118, 7.594, 23.796], [-5.296, 8.22, 23.764], [-0.009, 3.036, 23.742]]}, "structure_relaxed_in_r2scan": {"lattice_angstrom": [[4.174, 8.349, 0.0], [-8.349, 4.174, 0.0], [2.192, 1.814, 40.511]], "species": ["Zr", "Si", "Si", "Zr", "Si", "Zr", "Si", "Si", "Si", "Zr", "Zr", "Zr", "Zr", "Zr", "Zr", "Zr", "P", "Zr", "P", "P", "P", "P", "P", "In", "In", "In", "In", "In", "P", "P", "P", "P", "P", "In", "In", "In", "In", "In", "P", "P", "P", "P", "P", "In", "In", "In", "In", "In", "P", "P", "P", "P", "P", "In", "In", "In", "In", "In", "P", "P", "P", "P", "P", "In", "In", "In", "In", "In", "P", "P", "P", "P", "P", "In", "In", "In", "In", "In", "P", "P", "P", "P", "P", "In", "In", "In", "In", "In", "P", "P", "P", "P", "P", "In", "In", "In", "In", "In", "P", "Zr", "P", "P", "P", "P", "Zr", "Zr", "Zr", "Zr", "Zr", "P", "Zr", "Zr", "Zr", "Si", "Si", "Si", "Zr", "Zr", "Si", "Si", "Si", "Zr", "Zr", "Zr", "Zr", "Zr", "Zr", "Zr", "Zr", "Si", "Si", "Si", "Zr", "Zr", "Si", "Si", "Si", "Zr", "Zr", "Zr", "Zr", "Zr", "Zr", "Zr", "Zr", "Si", "Si", "Si", "Zr", "Zr", "Si", "Si", "Si", "Zr", "Zr", "Zr", "Zr", "Zr", "Zr", "Zr"], "cartesian_positions_angstrom": [[-2.985, 8.615, -15.8], [-0.483, 9.515, -15.382], [-5.529, 7.869, -15.395], [-3.638, 3.648, -15.078], [-2.094, 5.884, -15.051], [0.502, 5.076, -15.049], [-1.043, 2.857, -14.942], [1.542, 7.644, -14.753], [-6.003, 5.039, -14.688], [-0.167, 0.162, -14.333], [-5.275, 9.803, -13.453], [-1.818, 10.802, -13.289], [-0.773, 7.472, -13.263], [-4.083, 6.368, -13.211], [1.139, 2.85, -13.218], [-2.72, 1.538, -13.192], [-3.074, 8.64, -13.038], [-1.584, 4.4, -12.503], [-4.006, 3.787, -12.445], [0.764, 5.321, -12.317], [-0.396, 1.256, -11.887], [-3.981, 11.526, -11.802], [-0.288, 9.232, -11.424], [-5.715, 6.351, -10.58], [-2.572, 6.616, -10.563], [2.309, 6.264, -10.335], [-2.312, 1.922, -10.161], [-2.074, 10.57, -10.115], [-2.033, 4.253, -9.134], [-6.195, 8.319, -8.912], [-6.169, 4.391, -8.861], [-2.228, 8.394, -8.753], [2.077, 8.224, -8.721], [-0.081, 8.305, -7.336], [-4.067, 4.202, -7.451], [-4.26, 8.362, -7.268], [0.084, 0.049, -7.361], [-0.002, 4.184, -7.528], [-4.16, 2.108, -5.942], [-4.163, 6.234, -5.885], [-4.169, 10.485, -5.878], [-0.002, 2.151, -5.932], [-0.018, 6.202, -5.918], [2.087, 6.262, -4.428], [-2.087, 2.087, -4.428], [-2.087, 6.262, -4.428], [-2.087, 10.436, -4.428], [-6.262, 6.262, -4.428], [2.087, 8.349, -2.952], [-2.087, 4.174, -2.952], [-2.087, 8.349, -2.952], [-6.262, 4.174, -2.952], [2.087, 4.174, -2.952], [-4.174, 8.349, -1.476], [0.0, 0.0, -1.476], [0.0, 4.174, -1.476], [0.0, 8.349, -1.476], [-4.174, 4.174, -1.476], [-4.174, 10.436, 0.0], [0.0, 2.087, 0.0], [0.0, 6.262, 0.0], [-4.174, 2.087, 0.0], [-4.174, 6.262, 0.0], [-2.087, 6.262, 1.476], [-2.087, 10.436, 1.476], [-6.262, 6.262, 1.476], [2.087, 6.262, 1.476], [-2.087, 2.087, 1.476], [-2.087, 8.349, 2.952], [-6.262, 4.174, 2.952], [2.087, 4.174, 2.952], [2.087, 8.349, 2.952], [-2.087, 4.174, 2.952], [0.0, 4.174, 4.428], [0.0, 8.349, 4.428], [-4.174, 4.174, 4.428], [-4.174, 8.349, 4.428], [0.0, 0.0, 4.428], [-0.101, 6.27, 5.865], [-4.074, 2.092, 5.893], [-4.101, 6.262, 5.914], [-4.106, 10.433, 5.942], [-0.083, 2.075, 5.888], [-6.28, 6.174, 7.21], [2.016, 6.316, 7.229], [-2.083, 2.09, 7.538], [-2.07, 6.252, 7.534], [-1.922, 10.465, 7.397], [1.787, 4.116, 8.558], [-6.157, 4.245, 8.832], [2.02, 8.244, 8.874], [-1.903, 8.434, 8.984], [-2.019, 4.18, 9.083], [-4.425, 8.686, 9.642], [-4.117, 11.952, 10.148], [-4.162, 4.614, 10.446], [0.116, 7.656, 10.614], [0.158, 4.282, 10.615], [-0.573, 1.379, 11.753], [-2.894, 9.599, 11.839], [-3.821, 7.055, 11.765], [-5.258, 2.97, 12.289], [3.16, 6.508, 12.809], [-1.66, 5.013, 12.886], [0.649, 6.021, 13.061], [1.898, 8.878, 13.481], [-7.452, 3.868, 13.671], [-4.069, 4.872, 13.674], [-2.049, 7.477, 13.65], [-6.29, 6.016, 13.545], [-0.168, 2.98, 13.679], [-5.207, 8.202, 13.746], [-0.739, 10.196, 14.642], [-3.247, 9.583, 15.039], [-2.493, 2.805, 15.118], [0.15, 7.62, 15.309], [2.731, 6.788, 15.478], [-1.45, 5.382, 15.516], [1.152, 4.539, 15.554], [-0.465, 0.916, 15.793], [-3.756, 6.717, 15.834], [-6.311, 6.012, 16.259], [-1.762, 8.208, 17.136], [1.292, 9.199, 17.187], [-4.928, 8.835, 17.106], [-0.722, 3.276, 17.132], [-3.875, 3.964, 17.103], [-2.828, 11.28, 17.087], [0.647, 6.083, 17.869], [-1.87, 5.476, 18.352], [3.023, 7.095, 18.346], [1.543, 3.401, 18.686], [-4.199, 6.79, 18.777], [-0.08, 1.196, 18.773], [-5.818, 4.588, 18.829], [-3.139, 9.249, 19.257], [-2.396, 2.53, 19.284], [-0.768, 10.325, 19.729], [-0.386, 4.071, 20.459], [-5.662, 9.26, 20.456], [-3.554, 4.727, 20.457], [-3.534, 11.695, 20.457], [1.656, 8.171, 20.47], [-1.418, 7.161, 20.456], [-6.314, 6.097, 21.202], [-0.521, 1.367, 21.643], [-3.933, 7.168, 21.66], [-5.444, 3.478, 22.094], [-2.83, 2.706, 22.167], [-2.887, 9.632, 22.133], [-0.282, 8.858, 22.207], [-1.751, 5.16, 22.567], [3.125, 6.757, 22.582], [0.618, 6.18, 23.08], [-7.412, 4.085, 23.79], [-4.246, 5.138, 23.815], [1.93, 8.95, 23.802], [-2.117, 7.607, 23.819], [-5.299, 8.248, 23.761], [-0.041, 3.052, 23.74]]}}], "notes_on_the_results": {"notes": ["in cells 1 and 2 the two interfaces together are rich in the semiconductor's anions, as the search could choose among a face's endings and add atoms; a real contact with fewer to draw on could have another barrier", "in 1 of its 2 cells the two crystals have mixed, so the interface isn't abrupt: the barrier there is that of the mixed layer found, and not of the contact's own crystal and face, and the interface energy includes the heat of that reaction, as far as this thin cell and short search let it go", "the search could add or remove atoms at the chemical potentials given, as if from a reservoir, and the interface energy includes what that gained; had the two crystals been their only source, with pure elements left over, the same cells would give 0.40 J/m², or less if those elements reacted in turn"]}, "run_times": ["structure search with the learned potential PET-MAD, 2 runs (114 to 160 atoms): 541 to 1,149 s each on 16 vCPUs (AMD EPYC, Intel Xeon).", "r²SCAN relaxation in our DFT code, 2 runs (114 to 160 atoms): 89 to 258 s each on 16 vCPUs (AMD EPYC, Intel Xeon).", "r²SCAN single point in our DFT code (114 atoms): 499 s on 16 vCPUs (Intel Xeon).", "r²SCAN single point in our DFT code (160 atoms): 157 s on 60 vCPUs (Intel Xeon)."]}